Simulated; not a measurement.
{"formula": "La2AlSn8", "space_group": "P4/mmm", "property": "Bader charges", "method": {"name": "r²SCAN, with Bader's analysis of the density", "program": "our DFT code", "known_error": "In our tests on over 100 crystals, our DFT code's and VASP's mean charges of an element differed by 0.01 e in the median, and by about 0.3 e at most, in perchlorates, where our DFT code's match a calculation with all the electrons."}, "notes": ["Sites are numbered by element in the order of the structure's list, and are given only where an element's atoms differ by 0.05 e or more.", "A Bader charge is not an oxidation state: in a salt it's usually smaller, and in an alloy it also counts how the atoms share the space.", "Our own script averages the atoms' charges, and gives any maximum of the density on a bond between two like atoms of a non-metal or metalloid to those atoms.", "Electrons between the atoms, as in an electride, count as an atom's unless the density has a maximum there.", "The values leave out spin–orbit coupling.", "The remaining notes are on the crystal's structure and ground state.", "r²SCAN puts grey tin, the reference for Sn, about 0.1 eV per atom too far below white tin, the metal (against the real difference in Mehl et al., arXiv:2010.07168). So a metal's formation energy can be about 0.1 eV too high for each Sn atom, as our fit to measured intermetallics also finds, with a wide scatter. That changes its energy above the hull only where elemental Sn is a competing phase."], "values": {"mean_charges_e": {"La": 1.34, "Al": 0.87, "Sn": -0.45}, "charges_of_unlike_sites_e": {"Sn1": -0.49, "Sn2": -0.49, "Sn3": -0.4}, "mean_basin_volumes_Å3": {"La": 23.3, "Al": 14.0, "Sn": 30.0}}, "structure": {"cell": {"a": 4.752, "c": 13.328}, "sites": [["La", "2g", 0, 0, 0.3241], ["Al", "1a", 0, 0, 0], ["Sn", "2e", 0, 0.5, 0.5], ["Sn", "2h", 0.5, 0.5, 0.3153], ["Sn", "4i", 0, 0.5, 0.1271]], "relaxed_in": "r²SCAN", "starting_structure": "a calculated one from the Alexandria database"}, "ground_state": {"method": "r²SCAN", "program": "our DFT code", "energy_above_hull_meV_per_atom": 100, "magnetic_order": "none"}, "run_times": {"this_property": ["Our DFT code, r²SCAN single point with Bader charges (11 atoms, 288 k-points): 39 s on 4 vCPUs (AMD EPYC)."]}}